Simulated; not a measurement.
{"formula": "Sr2Ag2IrO6", "space_group": "C2/m", "property": "relaxed structure and formation energy", "method": {"name": "r²SCAN", "program": "dft", "known_error": "On oxides and halides in our tests, it missed measured formation enthalpies by 0.07 eV per atom and volumes by 1% on average. Its competing phases and elements may have used any of our builds. Put on one zero, their energies agreed within 0.13 meV per atom in nine of ten, but about one magnetic run in fifty ended in another state."}, "notes": ["A learned potential took the relaxation's first steps, and DFT finished it. No distortion of lower symmetry was looked for, except any that an order of spins or orbitals brings, so the crystal may be unstable against one.", "The values with spin–orbit coupling rest on a further run, with no atom moved and the spins started along c. All the others leave it out.", "The hull is built from a list of measured and predicted phases of these elements, in the same method. Most of those were relaxed by a learned potential and then loosely by DFT, which in a few left the potential's cell as it was.", "In our tests the cohesive energies of 22 transition metals missed by 0.4 eV per atom on average, and a compound carries its elements' errors in proportion.", "A label such as O1 counts that element's sites, in the structure's order.", "The formation energy is relative to fcc Ag, fcc Sr (ferromagnetic in r²SCAN, unlike the real metal; the moments lower that metal by about 8 meV per Sr atom), fcc Ir and O₂ molecules.", "Our list of phases has no other structure of this formula, so none was compared.", "Its gap is called direct or indirect in the zone of the magnetic cell, which is twice as large as the crystal's primitive cell and folds its bands.", "The magnetic orders were compared without spin–orbit coupling, which is strong on Ir, and can change which is lowest.", "r²SCAN can choose the wrong magnetic order, or give one to a crystal that really has none."], "caution": "Some of these results are doubtful; see the notes after them.", "structure": {"cell": {"a": 6.068, "b": 10.602, "c": 6.169, "beta": 94.2}, "sites": [["Ag", "4g", 0, 0.1373, 0], ["Sr", "4h", 0, 0.335, 0.5], ["Ir", "2c", 0, 0, 0.5], ["O", "4i", 0.2745, 0, 0.6667], ["O", "8j", 0.1184, 0.1361, 0.3233]], "relaxed_in": "r²SCAN", "before_relaxation": {"source": "a calculated one from the Alexandria database", "space_group": "C2/m", "cell": {"a": 6.13, "b": 10.722, "c": 6.337, "beta": 96.67}, "sites": [["Ag", "4g", 0, 0.1371, 0], ["Sr", "4h", 0, 0.335, 0.5], ["Ir", "2c", 0, 0, 0.5], ["O", "4i", 0.2845, 0, 0.6626], ["O", "8j", 0.1106, 0.1369, 0.3249]]}}, "values": {"formation_energy_eV_per_atom": -1.444, "energy_above_hull_meV_per_atom": 102, "cohesive_energy_eV_per_atom": 4.49, "band_gap_eV": 0.44, "gap_is_direct": true, "least_direct_gap_eV": 0.44, "density_g_per_cm3": 5.7, "volume_Å3_per_atom": 17.99, "magnetic_order": "antiferromagnetic", "kind_of_order_is_decided_in_this_method": true, "net_moment_μB_per_formula_unit": 0.0, "formation_energy_with_spin_orbit_eV_per_atom": -1.452, "band_gap_with_spin_orbit_eV": 0.44, "dimensions_of_bonding": 3, "is_polar": false, "nearest_neighbours_Å": {"Ir–O": 1.89, "Ag–O": 2.07, "Sr–O": 2.49}, "neighbours": {"Ag": "2 O at 2.07 Å (179° apart) and 1 Ag at 2.91 Å [2 more O at 3.10 Å]", "Sr": "6 O (2 at 2.49 and 4 at 2.50 Å)", "Ir": "6 O (2 at 1.89 and 4 at 1.98 Å) [IrO₆ octahedron, angles 86 to 94°]", "O1": "1 Ir at 1.89 Å and 2 Sr at 2.49 Å", "O2": "1 Ir at 1.98 Å, 1 Ag at 2.07 Å (Ir–O–Ag 115°) and 2 Sr at 2.50 Å"}, "shortest_distances_of_other_pairs_Å": {"Ag–Ir": 3.41, "Sr–Sr": 3.5, "Sr–Ir": 3.5, "Ag–Sr": 3.73}, "lowest_mixture_of_other_formulas": [{"formula": "Sr7Ir4O19", "space_group": "C2/m", "share_of_atoms": 0.623, "formation_energy_eV_per_atom": -1.987, "structure_is_by_analogy": true}, {"formula": "Ag3O", "space_group": "P-31m", "share_of_atoms": 0.208, "formation_energy_eV_per_atom": -0.128, "structure_is_from": "the Materials Project"}, {"formula": "SrAg2O4", "space_group": "I4_1/a", "share_of_atoms": 0.091, "formation_energy_eV_per_atom": -1.11, "structure_is_by_analogy": true}, {"formula": "Sr3IrO6", "space_group": "P1", "share_of_atoms": 0.078, "formation_energy_eV_per_atom": -2.306, "structure_is_by_analogy": true}], "energy_above_that_mixture_meV_per_atom": 102}, "notes_on_the_results": {"notes": ["Through its 6 O, Sr shares edges with 3 Sr and 3 Ir. Through its 6 O, Ir shares edges with 6 Sr. That count leaves out Ag.", "Spin–orbit coupling changes the gap by at most a third, and on average narrows the direct gaps by under a third of the least one, so the bands are taken not to be inverted by it.", "Without a U, the gap in r²SCAN of a compound with moments on an open d shell can be several times too narrow."]}, "run_times": {"relaxation_and_ground_state": ["The learned potential PET-MAD, first guess at the structure, which DFT may not use (11 atoms): 14 s on 4 vCPUs (AMD EPYC).", "r²SCAN single point, 2 runs (11 atoms): 11 s (144 k-points, light settings) and 15 s (60 k-points, spin-polarised) on 4 vCPUs (AMD EPYC).", "r²SCAN single point, 13 runs (spin-polarised): from 9 s (22 atoms, 72 k-points, light settings) to 23 s (11 atoms, 8×8×8 k-mesh) on 16 vCPUs (AMD EPYC), summing to 3.3 min.", "r²SCAN relaxation (11 atoms, 192 k-points, spin-polarised, 6 steps): 22 s on 16 vCPUs (AMD EPYC).", "r²SCAN single point (22 atoms, 256 k-points, spin-polarised): 53 s on 16 vCPUs (AMD EPYC).", "r²SCAN single point with band energies, 3 runs (22 atoms, spin-polarised): from 15 s (32 k-points, bands at 10 k-points) to 66 s (256 k-points, bands at 89 k-points) on 16 vCPUs (AMD EPYC), summing to 2.1 min.", "r²SCAN+SOC single point with band energies, 2 runs (22 atoms, 32 k-points): 34 s (bands at 10 k-points) and 48 s (with a search for the band edges over many further k-points) on 16 vCPUs (AMD EPYC).", "Together these used 2.2 vCPU-hours."]}}